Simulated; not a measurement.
{"formula": "LaP5", "space_group": "P2_1/m", "property": "relaxed structure and formation energy", "method": {"name": "r²SCAN", "program": "dft", "known_error": "On compounds other than oxides and halides in our tests, it missed measured formation enthalpies by 0.06 eV per atom and volumes by 1.6% on average. Its competing phases and elements may have used any of our builds. Put on one zero, their energies agreed within 0.13 meV per atom in nine of ten, but about one magnetic run in fifty ended in another state."}, "notes": ["A learned potential took the relaxation's first steps, and DFT finished it. No distortion of lower symmetry was looked for, except any that an order of spins or orbitals brings, so the crystal may be unstable against one.", "The hull is built from a list of measured and predicted phases of these elements, in the same method. Most of those were relaxed by a learned potential and then loosely by DFT, which in a few left the potential's cell as it was.", "A label such as P1 counts that element's sites, in the structure's order.", "A crystal with this formula and space group has been made, but this one began from another, predicted structure, and needn't have the same arrangement of atoms.", "The formation energy is relative to double hcp La and black P (measured enthalpies usually start from red P or else from white P, which lies higher).", "Our list of phases has no other structure of this formula, so none was compared."], "caution": "Some of these results are doubtful; see the notes after them.", "structure": {"cell": {"a": 5.065, "b": 9.698, "c": 5.564, "beta": 103.58}, "sites": [["La", "2e", 0.0239, 0.25, 0.3619], ["P", "2e", 0.3001, 0.25, 0.9193], ["P", "4f", 0.2983, 0.5355, 0.3953], ["P", "4f", 0.3837, 0.589, 0.0445]], "relaxed_in": "r²SCAN", "before_relaxation": {"source": "a calculated one from the Alexandria database", "space_group": "P2_1/m", "cell": {"a": 4.794, "b": 9.71, "c": 5.667, "beta": 107.49}, "sites": [["La", "2e", 0.0837, 0.25, 0.3964], ["P", "2e", 0.2786, 0.25, 0.9411], ["P", "4f", 0.296, 0.5508, 0.3856], ["P", "4f", 0.3779, 0.592, 0.031]]}}, "values": {"formation_energy_eV_per_atom": -0.693, "energy_above_hull_meV_per_atom": 0, "cohesive_energy_eV_per_atom": 4.17, "band_gap_eV": 0.1, "gap_is_direct": false, "least_direct_gap_eV": 0.92, "density_g_per_cm3": 3.67, "volume_Å3_per_atom": 22.14, "magnetic_order": "none", "dimensions_of_bonding": 3, "is_polar": false, "nearest_neighbours_Å": {"P–P": 2.16, "La–P": 3.08}, "neighbours": {"La": "8 P at 3.08 to 3.14 Å [3 more P at 3.91 to 3.97 Å]", "P1": "2 P at 2.21 Å (90° apart) and 2 La at 3.09 and 3.10 Å", "P2": "2 P at 2.16 and 2.21 Å (101° apart) and 2 La at 3.08 and 3.14 Å", "P3": "3 P (1 at 2.16 and 2 at 2.21 Å) and 1 La at 3.10 Å"}, "lowest_mixture_of_other_formulas": [{"formula": "LaP7", "space_group": "P2_1/c", "share_of_atoms": 0.8, "formation_energy_eV_per_atom": -0.531, "structure_is_from": "the Materials Project"}, {"formula": "LaP2", "space_group": "Cc", "share_of_atoms": 0.2, "formation_energy_eV_per_atom": -1.275, "structure_is_from": "the Materials Project"}], "energy_above_that_mixture_meV_per_atom": -14}, "notes_on_the_results": {"notes": ["With a gap as narrow as this crystal's, r²SCAN can put the wrong valley lowest, as it does in Ge.", "Through its 8 P, La shares edges with 2 La, and corners with 2 La.", "No moments survive from a start with parallel spins.", "The band gap is indirect, from the zone-boundary point k = (0.5, 0, 0) to the zone-boundary point k = (0, 0, 0.5). The least direct gap lies at the zone-boundary point k = (0.5, 0, 0). Here k is in the reciprocal axes of the conventional cell.", "In r²SCAN, a gap as narrow as this crystal's is often half the real one, or less."]}, "run_times": {"relaxation_and_ground_state": ["The learned potential PET-MAD, first guess at the structure, which DFT may not use (12 atoms): 13 s on 4 vCPUs (AMD EPYC).", "r²SCAN single point, 5 runs (12 atoms): from 7 s (48 k-points, light settings) to 19 s (144 k-points) on 4 vCPUs (AMD EPYC), summing to 70 s.", "r²SCAN relaxation, 2 runs (12 atoms, 90 k-points): 10 s (2 steps) and 14 s (10 steps) on 16 vCPUs (AMD EPYC).", "r²SCAN single point with band energies (12 atoms, 84 k-points, bands at 174 k-points): 15 s on 16 vCPUs (AMD EPYC).", "r²SCAN single point with band energies (12 atoms, 84 k-points, bands at 40 k-points): 21 s on 4 vCPUs (AMD EPYC).", "Together these used 17 vCPU-minutes."]}}